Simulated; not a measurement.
{"material": "A free film of polar orthorhombic (Pca2₁) HfO2 with (010) faces, 6 layers of cations thick, at its crystal's own lattice, with 4 × (H2O taken up) on each face of the cell", "series": ["A free film of polar orthorhombic (Pca2₁) HfO2 with (010) faces, 6 layers of cations thick, at its crystal's own lattice, with both faces ended alike. What changes is the ending.", "A free film of HfO2 with faces that come from the fluorite cube's {100}, 6 layers of cations thick, at its crystal's own lattice, with 4 × (H2O taken up) on each face of the cell. What changes is the phase and its face.", "A free film of polar orthorhombic (Pca2₁) HfO2 with (010) faces, 6 layers of cations thick, at its crystal's own lattice, with n × (H2O taken up) on each face of the cell. What changes is the number n.", "A free film of a compound in the phase polar orthorhombic (Pca2₁) with (010) faces, 6 layers of cations thick, at its crystal's own lattice, with 4 × (H2O taken up) on each face of the cell. What changes is the compound."], "method": "Plane-wave PAW DFT in VASP 6.6.1, with static nuclei and a 600 eV cutoff, on a neutral periodic film of Hf12O32H16 with 14 Å of vacuum and a dipole correction. It was cut from the crystal's r²SCAN+rVV10 structure (indexed on a cell of 5.225, 5.015 and 5.038 Å at 90.0°, 90.0° and 90.0°), with a face of 5.038 × 5.225 Å at 90.0°. Energies are on a 2×2 k-mesh that is shifted off Γ. Levels are on a 2×2 one with Γ, which can miss a band's edge, and so are HSE06's energies, as differences from r²SCAN+rVV10's. One-shot HSE06 is HSE06's energy and levels on r²SCAN+rVV10's orbitals, without self-consistency. There is no vibrational energy, substrate or electrode. The learned potential PET-MAD, with an electrostatic term of ours, relaxed 1322 arrangements of a face on 2 cuts of the crystal, with the inside held, and then 64 whole films. It also relaxed 12 starts made from the forms that like films take at another thickness or strain, in a smaller cell or in a like compound. With steps from PET-MAD, r²SCAN+rVV10 relaxed 8 structures, and this is the lowest that keeps the phase. The others ended +0.02, +0.03, +0.07, +0.09, +0.09, +0.15 and +0.17 eV from it. No larger cell was searched, and no other phase unless this film or a like one fell into it. Every atom was free, with no symmetry. The other functionals' values are single points on that structure and on its crystal's. By our own marks, a film keeps its phase if at most a twentieth of its middle layers' bonds break, as few are new, and as vectors they lie within 0.35 Å of the crystal's on average. A bond that moves by over 1.2 Å counts as broken.", "known_errors": ["r²SCAN+rVV10's adsorption energies of water, with no vibrations, against 10 heats measured on oxides' powders: 39% off on average (our mark is 25%), and 10 are too large in size; the changes between them are 59% off (mark 50%), and 26 of 33 go the right way. This missed our marks.", "r²SCAN+rVV10's adsorption energies of water and ammonia, with no vibrations, against 6 from thermal desorption off single faces of TiO2 and MgO: 24% off on average (our mark is 25%), and 5 are too large in size; the changes between them are 40% off (mark 50%), and 6 of 6 go the right way. This met our marks.", "r²SCAN+rVV10's surface energies with water, against 7 measured on powders: 62% off on average (our mark is 25%), and 0 are too large in size; the changes between them are 92% off (mark 50%), and 13 of 17 go the right way. This missed our marks.", "The crystals' ionisation energies in HSE06, one-shot or self-consistent, against 9 from photoemission on oxides and GaN: 7% off on average (our mark is 10%), and 3 are too large in size; the changes between them are 71% off (mark 50%), and 24 of 27 go the right way. This missed our marks.", "A search with twice the effort, from another seed, found a lower form, by over 0.02 J/m², in 3 of 34 films with an ending or moved ions that keep their phase. The largest gain was 0.09 J/m², or 8% of their mean surface energy.", "The records give the forms so found, but a film with no such start may have missed as much.", "With hydrogen on the faces, the levels depend on which of several nearly tied arrangements is lowest. In 33 of our first 94 watered films with several forms, those within 0.1 eV of each other differed by over 0.5 eV in the vacuum's step, and by up to 1.9 eV, or 30% of an ionisation energy.", "In PBEsol, Quantum ESPRESSO's energies for each area differ from VASP's by 1.1% on average, in 82 of our bare films.", "On average over the 348 of our bare HfO2 films that had both, one-shot HSE06 differs from self-consistent HSE06 by 0.3% in the energy for each area, +0.05 eV (+0.6%) in the ionisation energy and +0.13 eV (+2.5%) in the gap.", "Another code, our DFT code, with its own PAW files, puts the polar, antipolar and tetragonal crystals' r²SCAN+rVV10 energies over the monoclinic's within 2.1 meV per cation of VASP's, and within 3.5%."], "doubts": ["Some of these results are doubtful; see the notes after them."], "thickness_at_the_crystal's_density_nm": 1.5, "r²SCAN+rVV10_phase": "Of the 40 bonds that its middle has as cut, it has broken 0, and it has made 0 new. As vectors they lie 0.03 Å from the crystal's. The coordination there is 6.8. So it keeps its phase.", "energies": {"about": "The film's energy over that of its crystal and the gases, for the area of its two faces, so it's their mean. The cell takes up 8 H2O, as free molecules at 0 K.", "surface_energy_J_per_m2": {"r²SCAN+rVV10": -1.05, "r²SCAN": -0.947, "PBEsol": -1.106, "LDA": -1.856, "one-shot HSE06": -0.663, "HSE06": -0.677}, "the_compound's_usual_phase": "monoclinic (P2₁/c)", "the_film's_energy_over_that_phase's_crystal_and_the_gases_meV_per_cation": {"r²SCAN+rVV10": -242.8, "r²SCAN": -197.6, "PBEsol": -242.8, "LDA": -459.8, "one-shot HSE06": -109.7, "HSE06": -113.0}, "its_own_crystal's_part_of_that_meV_per_cation": {"r²SCAN+rVV10": 44.8, "r²SCAN": 61.7, "PBEsol": 60.0, "LDA": 48.6, "one-shot HSE06": 71.9, "HSE06": 72.4}, "coverage": "15.20 × (H2O taken up) per nm²", "energy_of_the_change_from_the_bare_film_eV": {"for": "each (H2O taken up)", "r²SCAN+rVV10": -1.388, "r²SCAN": -1.243, "PBEsol": -1.241, "LDA": -1.638, "one-shot HSE06": -1.067, "HSE06": -1.07, "methods_agree_on_the_sign": "yes"}}, "r²SCAN+rVV10_stress": {"about": "The film's stress beyond its crystal's, as the mean of its two faces. It's positive where a face would shrink, and x is along the cell's first axis.", "surface_stress_N_per_m": {"xx": -2.96, "yy": -1.91, "xy": 0.0}}, "r²SCAN+rVV10_polarisation": {"cations'_mean_shift_against_the_anions_along_x_y_and_the_normal_A": {"in_the_crystal": [-0.287, 0.0, 0.0], "in_the_film's_middle": [-0.297, 0.0, 0.0]}, "about_that_shift": "The film's is the crystal's, plus the mean change in each middle cation's offset from the centre of the 8 anions that are its nearest in the unstrained crystal.", "that_shift_in_the_middle_along_the_crystal's_as_percent_of_it": 104}, "levels_eV": {"the_top's_vacuum_over_the_bottom's": {"r²SCAN+rVV10": 0.0, "r²SCAN": 0.0, "PBEsol": 0.0, "LDA": 0.0, "HSE06": 0.0}, "about_the_edges": "Against the vacuum beside each face. The film's own edges are its last filled and first empty levels, wherever in the film they lie. The crystal's edges are those of the bulk, placed by the mean potential at the middle layers' cations, so they leave out surface states and confinement.", "the_film's_own_edges": {"r²SCAN+rVV10": {"top": {"ionisation_energy": 7.73, "electron_affinity": 2.82}, "bottom": {"ionisation_energy": 7.73, "electron_affinity": 2.82}, "gap": 4.9}, "one-shot HSE06": {"top": {"ionisation_energy": 8.66, "electron_affinity": 2.32}, "bottom": {"ionisation_energy": 8.66, "electron_affinity": 2.32}, "gap": 6.34}, "HSE06": {"top": {"ionisation_energy": 8.65, "electron_affinity": 2.49}, "bottom": {"ionisation_energy": 8.65, "electron_affinity": 2.49}, "gap": 6.17}}, "the_crystal's_edges": {"r²SCAN+rVV10": {"top": {"ionisation_energy": 7.85, "electron_affinity": 2.84}, "bottom": {"ionisation_energy": 7.85, "electron_affinity": 2.84}, "gap": 5.01}, "one-shot HSE06": {"top": {"ionisation_energy": 8.6, "electron_affinity": 2.33}, "bottom": {"ionisation_energy": 8.6, "electron_affinity": 2.33}, "gap": 6.27}, "HSE06": {"top": {"ionisation_energy": 8.68, "electron_affinity": 2.5}, "bottom": {"ionisation_energy": 8.68, "electron_affinity": 2.5}, "gap": 6.18}}, "change_in_the_crystal's_ionisation_energy_from_the_bare_film_as_the_faces'_mean": {"r²SCAN+rVV10": 0.0, "one-shot HSE06": -0.01, "HSE06": 0.08, "methods_agree_on_the_sign": "too close to tell"}}, "r²SCAN+rVV10_structure": {"about": "Coordinations are Hoppe's effective ones, with their weighted bond lengths. An anion's charge is Bader's, with its hydrogens'. A face's anions are those down to 1.2 Å under its outer layer of cations.", "space_group_within_0.05_A": "Pca2_1", "its_cut_leaves_two_like_faces": true, "the_crystal": {"coordination": 6.8, "bond_A": 2.131, "bader_charge_e": 2.66, "anions": ["4 O on 3 cations at 2.10 Å, -1.32 e", "4 O on 4 cations at 2.17 Å, -1.34 e"]}, "layers_of_cations_from_the_top": {"coordination": [6.8, 6.9, 6.8, 6.8, 6.9, 6.8], "bond_A": [2.122, 2.132, 2.133, 2.133, 2.132, 2.122], "bader_charge_e": [2.66, 2.66, 2.66, 2.66, 2.66, 2.66]}, "spacings_between_them_A": [2.296, 2.687, 2.323, 2.687, 2.296], "their_changes_from_the_crystal's_percent": [-1.4, 0.0, -0.2, 0.0, -1.4], "each_face's_anions_and_any_foreign_ones_inside": {"top": ["2 O on 4 cations at 2.16 Å, -1.34 e", "2 OH on 1 cation at 2.01 Å, -0.66 e", "2 OH on 2 cations at 2.13 Å, -0.67 e", "2 OH2 on 0 cations, -0.00 e"], "bottom": ["2 O on 4 cations at 2.16 Å, -1.34 e", "2 OH on 1 cation at 2.01 Å, -0.66 e", "2 OH on 2 cations at 2.13 Å, -0.67 e", "2 OH2 on 0 cations, -0.00 e"]}, "cell_A": [[5.038, 0.0, 0.0], [0.0, 5.225, 0.0], [0.0, 0.0, 34.2]], "fractional_positions": {"H": "0.6035 0.7335 0.7951; 0.1034 0.7669 0.7951; 0.2778 0.5961 0.7693; 0.7776 0.9040 0.7693; 0.4638 0.2905 0.7383; 0.9639 0.2088 0.7383; 0.8299 0.6136 0.7343; 0.3298 0.8858 0.7343; 0.8298 0.1123 0.2658; 0.3301 0.3848 0.2657; 0.4640 0.7894 0.2618; 0.9639 0.7077 0.2617; 0.2779 0.0940 0.2308; 0.7782 0.4014 0.2307; 0.6038 0.2304 0.2050; 0.1040 0.2641 0.2049", "O": "0.7829 0.7422 0.7841; 0.2829 0.7582 0.7841; 0.2933 0.3721 0.7327; 0.7933 0.1273 0.7327; 0.8608 0.6253 0.7060; 0.3607 0.8740 0.7059; 0.9941 0.2353 0.6529; 0.4941 0.2638 0.6529; 0.9901 0.7565 0.6397; 0.4901 0.7424 0.6397; 0.6167 0.1271 0.5846; 0.1166 0.3716 0.5846; 0.1177 0.8712 0.5620; 0.6177 0.6274 0.5620; 0.9983 0.2365 0.5063; 0.4983 0.2621 0.5063; 0.4983 0.7621 0.4938; 0.9983 0.7365 0.4938; 0.6179 0.1272 0.4381; 0.1178 0.3711 0.4381; 0.6168 0.6268 0.4154; 0.1168 0.8714 0.4154; 0.9902 0.2560 0.3604; 0.4902 0.2419 0.3604; 0.9942 0.7346 0.3472; 0.4942 0.7631 0.3471; 0.8608 0.1243 0.2941; 0.3608 0.3731 0.2941; 0.2934 0.8710 0.2674; 0.7934 0.6260 0.2673; 0.7832 0.2392 0.2160; 0.2833 0.2556 0.2159", "Hf": "0.2369 0.5304 0.6797; 0.7368 0.9687 0.6797; 0.7462 0.4665 0.6125; 0.2462 0.0324 0.6125; 0.7487 0.9660 0.5340; 0.2487 0.5327 0.5340; 0.7487 0.4659 0.4661; 0.2487 0.0325 0.4661; 0.7463 0.9661 0.3875; 0.2463 0.5320 0.3875; 0.2369 0.0297 0.3204; 0.7370 0.4680 0.3204"}}, "notes_on_the_results": {"doubts": ["The bare film that its change counts from is only metastable, 0.44 J/m² over one that has left the phase, in r²SCAN+rVV10.", "Some of its molecules are on no cation, and can turn at little cost, so its levels and the vacuum's step are those of just one of many nearly tied arrangements."]}, "run_times": ["a crystal's r²SCAN+rVV10 relaxation in VASP, with steps from PET-MAD (12 atoms): 430 s on 8 vCPUs (AMD EPYC).", "a search of the faces with the learned potential PET-MAD, 7 runs (36 to 60 atoms): 121 to 777 s each on 16 vCPUs (AMD EPYC, Intel Xeon).", "a film's r²SCAN+rVV10 relaxation in VASP, with steps from PET-MAD, 18 runs (36 to 60 atoms): 285 to 1,172 s each on 16 vCPUs (AMD EPYC, Intel Xeon).", "relaxations with the learned potential PET-MAD, 10 runs (36 to 60 atoms): 26 to 92 s each on 8 vCPUs (AMD EPYC, Intel Xeon).", "a film's single points in VASP, in r²SCAN+rVV10, r²SCAN, PBEsol and the LDA, with Bader's charges by critic2, 2 runs (36 to 60 atoms): 494 to 955 s each on 16 vCPUs (AMD EPYC, Intel Xeon).", "a film's one-shot HSE06 single point in VASP, after one in r²SCAN+rVV10, 2 runs (36 to 60 atoms): 344 to 411 s each on 16 vCPUs (AMD EPYC).", "a film's HSE06 single point in VASP, after one in r²SCAN+rVV10, 2 runs (36 to 60 atoms): 1,395 to 1,820 s each on 32 vCPUs (Intel Xeon).", "a crystal's single points in VASP, in r²SCAN+rVV10, r²SCAN, PBEsol and the LDA, with Bader's charges by critic2, 2 runs (12 atoms): 212 to 257 s each on 8 vCPUs (AMD EPYC).", "a crystal's one-shot HSE06 single point in VASP, after one in r²SCAN+rVV10, 3 runs (12 atoms): 124 to 157 s each on 8 vCPUs (AMD EPYC).", "a crystal's HSE06 single point in VASP, after one in r²SCAN+rVV10 (12 atoms): 361 s on 16 vCPUs (AMD EPYC).", "a crystal's HSE06 single point in VASP, after one in r²SCAN+rVV10, 2 runs (12 atoms): 583 to 599 s each on 32 vCPUs (AMD EPYC).", "a crystal's r²SCAN+rVV10 relaxation in VASP, with steps from PET-MAD (12 atoms): 473 s on 16 vCPUs (AMD EPYC).", "a crystal's single points in VASP, in r²SCAN+rVV10, r²SCAN, PBEsol and the LDA, with Bader's charges by critic2 (12 atoms): 176 s on 16 vCPUs (AMD EPYC).", "a film's r²SCAN+rVV10 single point in VASP, as a triplet (36 atoms): 1,358 s on 16 vCPUs (AMD EPYC).", "a molecule's r²SCAN+rVV10 relaxation in VASP, and its single points in the other functionals (3 atoms): 457 s on 16 vCPUs (AMD EPYC)."]}